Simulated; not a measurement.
{"formula": "In2O3", "space_group": "R-3c", "property": "point defect", "of": {"defect": "interstitial H"}, "method": {"name": "r²SCAN supercell at one k-point, searched from several starting structures in PBEsol, corrected for its size, and set against HSE06's band edges", "program": "VASP 6.6.1, with our DFT code for the band edges and the permittivity, and pydefect 0.10.1 for the correction", "known_error": "Hydrogen's levels were 0.07 eV from measured ones on average in eight semiconductors; formation energies were 0.5 eV off for Schottky and Frenkel pairs, nearly all in halides, and a like calculation of neutral oxygen vacancies was 0.8 eV off."}, "notes": ["Charges from +1 to −1 were calculated, in a supercell of 60 atoms whose images lie 9.7 Å apart. There, at one mean-value k-point, away from Γ, VASP relaxed ten defect structures with PBEsol, and then, with r²SCAN, the best at each charge that the defect held. A relaxation stops, often at its first step in the second functional, once it is predicted to gain under 4 meV more in the first or 8 meV in the second, and that gain is counted. One that runs out of steps may have up to 50 meV left. The size correction (after Kumagai and Oba) uses a static permittivity of 11.1 to 14.0 by axis.", "The remaining notes are on the crystal's structure and ground state.", "The measured crystal that matches it was made under high pressure, and may be only metastable at normal pressure.", "A real form can lie above another if it is made at high pressure or temperature. DFT can also misrank two forms, as r²SCAN puts rutile above anatase, and hcp Co above bcc.", "The gap of an oxide of Zn, Cd, In or tetravalent Sn in r²SCAN is often half the real one."], "caution": "Some of these results are doubtful; see the notes after them.", "structure": {"cell": {"a": 5.508, "c": 14.561}, "sites": [["In", "12c", 0, 0, 0.143], ["O", "18e", 0.2966, 0, 0.25]], "relaxed_in": "r²SCAN", "starting_structure": "a measured one from the Crystallography Open Database"}, "values": {"host_band_gap_eV": 2.74, "stable_charges": [1, 0], "transition_levels": [{"charges": "+1/0", "above_valence_band_eV": 2.72, "below_conduction_band_eV": 0.02, "kind": "shallow donor"}], "formation_energy_with_fermi_level_at_valence_band_top_eV": {"+1": -1.82, "0": 0.9}, "formation_energy_with_fermi_level_in_mid_gap_eV": -0.45, "growth_for_these_energies": {"favours_the_defect": "most", "chemical_potentials_from_elements_at_0_K_eV": {"H": -0.71}, "in_equilibrium_with": ["H₂ gas at 1000 K and 1 bar"]}}, "ground_state": {"method": "r²SCAN", "program": "our DFT code", "energy_above_hull_meV_per_atom": 21, "magnetic_order": "none"}, "notes_on_the_results": {"notes": ["Aligned by the mean electrostatic potential, HSE06's valence-band top lies 0.75 eV below r²SCAN's, and its conduction-band bottom 0.17 eV above r²SCAN's, whose gap is 1.81 eV with the supercell's settings. Unless it is said below, a deep level stays put while those edges move, so its depth changes by that edge's shift.", "The level (+1/0) is shallow: no deeper state of its electron was found by a search that began in PBEsol, and a hydrogen-like model with a calculated band mass of 0.2 free-electron masses binds it by roughly 0.018 eV.", "At a charge of +1, it has 1 O at 0.99 Å.", "With the Fermi level at the valence-band top, the formation energy is 6.20 eV at a charge of −1. By these runs that charge is never stable, and in a larger cell the defect may not keep it.", "H₂ is taken as no richer than at 1000 K and 1 bar, and all else is at 0 K. Steam and hydrogen's other gaseous compounds are counted only as solids at 0 K, so in a crystal that hydrogen reduces easily the true formation energy is higher. With the Fermi level less than 1.82 eV above the valence-band top its energy is below zero, so it would form until it had pushed the Fermi level back.", "Only the nearest neighbours are listed, so longer bonds may be left out. HSE06 often makes so wide a gap too narrow, by a few tenths of an eV or, in the widest, by over 2 eV, so levels may lie further from one edge or both than is given, and one just inside the true gap may be missed. The edges' error also passes into the formation energies of charged states, and of those with a shallow or localised carrier.", "The remaining notes are on the crystal's structure and ground state.", "The crystal lies 21 meV per atom above another structure of this formula, a measured one (COD 2310009) in space group Ia-3."]}, "run_times": {"this_property": ["Our DFT code, r²SCAN single point (10 atoms, 4×4×4 k-mesh): 6 s on 4 vCPUs (Intel Xeon Platinum 8488C).", "Our DFT code, HSE06 single point with band energies, 2 runs (10 atoms, 4×4×4 k-mesh, bands at 1 k-point): 9 to 13 s each on 16 vCPUs (AMD EPYC).", "Our DFT code, r²SCAN single point with band energies (10 atoms, 196 k-points, bands at 4 k-points): 11 s on 4 vCPUs (Intel Xeon).", "Our DFT code, r²SCAN DFPT Γ-point phonons, permittivity and Born charges with their ground state (10 atoms, 5×5×5 k-mesh, further k-points of its own for the field's response): 52 s on 4 vCPUs (Intel Xeon 6975P-C).", "pydefect, finite-size charge corrections, 10 runs: 2 s each on 4 vCPUs, summing to 20 s.", "Its runs, timed or not, include those on the perfect crystal, and any on an element, but not those behind its hull of competing phases."]}}